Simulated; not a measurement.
{"formula": "RuPt7", "space_group": "Fm-3m", "property": "Bader charges", "method": {"name": "r²SCAN, with Bader's analysis of the density", "program": "our DFT code", "known_error": "In our tests on over 100 crystals, our DFT code's and VASP's mean charges of an element differed by 0.01 e in the median, and by about 0.3 e at most, in perchlorates, where our DFT code's match a calculation with all the electrons."}, "notes": ["Sites are numbered by element in the order of the structure's list, and are given only where an element's atoms differ by 0.05 e or more.", "A Bader charge is not an oxidation state: in a salt it's usually smaller, and in an alloy it also counts how the atoms share the space.", "Our own script averages the atoms' charges, and gives any maximum of the density on a bond between two like atoms of a non-metal or metalloid to those atoms.", "Electrons between the atoms, as in an electride, count as an atom's unless the density has a maximum there.", "The values leave out spin–orbit coupling.", "The remaining notes are on the crystal's structure and ground state.", "The magnetic orders were compared without spin–orbit coupling, which is strong on Ru, and can change which is lowest.", "r²SCAN can give a metal moments that are too large, or that the real one lacks, and can choose the wrong order."], "caution": "The crystal's structure or ground state is in some doubt; see the notes after the results.", "values": {"mean_charges_e": {"Ru": 0.55, "Pt": -0.08}, "charges_of_unlike_sites_e": {"Pt1": 0.0, "Pt2": -0.09}, "mean_basin_volumes_Å3": {"Ru": 13.4, "Pt": 15.4}}, "structure": {"cell": {"a": 7.86}, "sites": [["Ru", "4a", 0, 0, 0], ["Pt", "4b", 0.5, 0.5, 0.5], ["Pt", "24d", 0, 0.25, 0.25]], "relaxed_in": "r²SCAN", "starting_structure": "a calculated one from the Alexandria database"}, "ground_state": {"method": "r²SCAN", "program": "our DFT code", "energy_above_hull_meV_per_atom": 35, "magnetic_order": "antiferromagnetic"}, "notes_on_the_results": {"notes": ["The remaining notes are on the crystal's structure and ground state.", "In its magnetic order, a distortion strains the crystal by up to 0.3%, which is averaged out in the structure that is given."]}, "run_times": {"this_property": ["Our DFT code, r²SCAN single point with Bader charges (16 atoms, 392 k-points, spin-polarised): 36 s on 16 vCPUs (AMD EPYC)."]}}